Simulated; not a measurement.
{"formula": "Y6RuSb2", "space_group": "P-62m", "property": "electric field gradients and quadrupole couplings", "method": {"name": "r²SCAN+rVV10", "program": "dft", "known_error": "These runs use the DFT code's usual PAW data, as the ground state did."}, "notes": ["The gradients are for atoms at rest. Vzz is the tensor's principal value of largest size. A coupling is the size of eQVzz/h, for the isotope's tabulated quadrupole moment Q (Stone, IAEA, INDC(NDS)-0833, 2021). A site's number counts its element's sites in the structure's order.", "Spin–orbit coupling is left out, which can move the gradients at and beside Sb. In our tests it moved some heavy elements' by next to nothing, and Bi's in Bi₂Se₃ by over half.", "The remaining notes are on the crystal's structure and ground state.", "r²SCAN+rVV10 can give a metal moments that are too large, or that the real one lacks, and can choose the wrong order."], "caution": "Some of these results are doubtful; see the notes after them.", "structure": {"cell": {"a": 8.208, "c": 4.171}, "sites": [["Y", "3f", 0.4009, 0, 0], ["Y", "3g", 0.7633, 0, 0.5], ["Ru", "1a", 0, 0, 0], ["Sb", "2d", "1/3", "2/3", 0.5]], "relaxed_in": "r²SCAN+rVV10", "starting_structure": "a calculated one from the Open Quantum Materials Database"}, "values": {"sites": {"Y1": {"Vzz_1e21_V_per_m2": -3.19, "asymmetry": 0.47}, "Y2": {"Vzz_1e21_V_per_m2": -4.48, "asymmetry": 0.99}, "Ru": {"Vzz_1e21_V_per_m2": 6.93, "asymmetry": 0.06, "isotope": "101Ru", "quadrupole_coupling_size_MHz": 77.0, "highest_NQR_line_MHz": 23.1}, "Sb": {"Vzz_1e21_V_per_m2": -2.56, "asymmetry": 0.24, "Vzz_axis": "along c", "isotope": "121Sb", "quadrupole_coupling_size_MHz": 33.6, "highest_NQR_line_MHz": 9.95}}}, "ground_state": {"method": "r²SCAN+rVV10", "program": "dft", "energy_above_hull_meV_per_atom": 8, "magnetic_order": "ferrimagnetic"}, "notes_on_the_results": {"notes": ["At Y1, Y2 and Ru, a coarser mesh of k-points may change the gradient by up to a quarter, or by 0.04 × 10²¹ V/m² where it is small.", "The gradients are those of the magnetic state, whose order, uneven filling of the orbitals or slight distortion can give a site a gradient or an asymmetry that the structure's symmetry forbids. Where it makes a site's atoms differ, the largest is given. Vzz runs from −3.19 to −2.34 at Y1 and from −4.48 to −3.60 at Y2. An NQR line leaves out the hyperfine field of that order, which would split it.", "Where the asymmetry is near 1, Vzz's sign and axis say little.", "The remaining notes are on the crystal's structure and ground state.", "In its magnetic order, a distortion strains the crystal by up to 0.2% and shifts atoms by up to 0.02 Å, which is averaged out in the structure that is given."]}, "run_times": {"this_property": ["r²SCAN+rVV10 single point with electric field gradients (9 atoms, 1,560 k-points, spin-polarised): 4.5 min on 16 vCPUs (Intel Xeon).", "r²SCAN+rVV10 single point with electric field gradients on a coarser k-mesh as a check (9 atoms, 792 k-points, spin-polarised): 2.0 min on 16 vCPUs (Intel Xeon).", "Together these used 1.8 vCPU-hours."]}}